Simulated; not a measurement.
{"formula": "C", "crystal": "diamond", "space_group": "Fd-3m", "property": "how much a point defect lowers the lattice thermal conductivity", "of": {"defect": "Mn on C's site", "site": "8a (0.125, 0.125, 0.125)", "charge": 1, "unpaired_electrons": 2, "guest's_distance_from_that_site_in_r²SCAN_Å": 0.01, "masses_amu": {"Mn": 54.9, "C": 12.0}, "1e20_per_cm3_as_percent_of_the_atoms": 0.056}, "series": ["Defects on C's site in diamond, at a charge of +1, as scatterers of heat", "Mn on C's site in diamond, at each charge, as a scatterer of heat", "Mn on C's site in different crystals, at a charge of +1, as a scatterer of heat"], "method": {"programs": "VASP 6.6.1 for the forces, phono3py 4.13 for three-phonon scattering and the Boltzmann equation, FourPhonon 1.3 for four-phonon scattering, and our own scripts for the sum over the three lowest branches, isotope scattering (by Tamura's formula), relaxations, force constants and T-matrix", "steps": ["The defect's spin and starting structure were taken from a separate search of ours in VASP, among several structures. By that search's energies in r²SCAN, set against HSE06's band edges, this is its stable charge for Fermi levels from 0 to 1.6 eV above the valence-band top, in a gap of 5.3 eV.", "It was relaxed in r²SCAN in supercells of 64 and 216 sites, and from r²SCAN's structure in HSE06 and in PBEsol in 64, each at that method's own lattice constants, in a uniform background charge, with its spin held. Since one k-point can distort a defect in the small supercell, r²SCAN relaxed it there with 4 symmetric ones, and the force that one alone then leaves was taken out of the other two methods' relaxations. Its distances and stretching constants are given for the large supercell in r²SCAN, and for the small one in the other two. ", "In each of those, force constants were calculated for the guest and its first neighbours, and for any far-moved or spin-bearing atoms and their neighbours, by moves of ±0.02 Å, with symmetry used for equivalent atoms. In r²SCAN's small supercell that was done for the nearest 17 atoms, out to about the second neighbours, and every method takes the outer ones' part from there. HSE06 and PBEsol take the change from the small supercell to the large one from r²SCAN. Further out, to about 7 Å, the change in the force constants comes from the defect's strain and the pure crystal's third-order constants.", "Each phonon's rate of scattering is the T-matrix's, which holds to all orders for one defect in an endless crystal (after Mingo and others, 2010). It's averaged over the defect's orientations, multiplied by the concentration, and added to the phonon's other rates. A rate that is given for a frequency is a weighted mean over the phonons within about 12% of it, each scaled to it as the fourth power (or within about 20% and as the square, for the pure crystal's). So near a sharp resonance it can be far from the rate at that very frequency. Mass and bonds interfere, so their separate parts don't add up to the whole. A resonance here is a frequency at which one scattering channel's phase shift rises through an odd multiple of π/2, where that channel scatters as strongly as it can. It may be sharp or very broad, and is counted only if the shift goes on by at least 0.1π before it falls back. The shifts are found with the crystal's spectrum smoothed over about 0.2% of its highest frequency, so a resonance that needs a sharper feature of that spectrum, such as a flat band's edge, isn't counted. In 200 tests on coarser grids of frequencies and wavevectors, 96% gave the same result within 3%. In the others the lowest resonance moved by up to 60%, or was found on only one grid.", "The pure crystal was relaxed in each method, at 0 K and with no thermal expansion. HSE06's was relaxed in r²SCAN with the hybrid's change in the forces and stress added, as found in a supercell of 64 atoms.", "Its harmonic force constants come from moving each atom by ±0.02 Å, in r²SCAN in a supercell of 216 atoms. HSE06's and PBEsol's are those, plus the method's own difference from r²SCAN in 64 atoms. Each supercell has one k-point, away from Γ, and a cutoff of 420 eV.", "Its third- and fourth-order constants were fitted to the forces in small, randomly shaken supercells, in r²SCAN and in PBEsol. HSE06 has no fit of its own. It takes r²SCAN's, with the third order multiplied by 1.06, the ratio of the two methods' cubic forces in one shaken supercell.", "The conductivity is the lattice's alone, with three-phonon, four-phonon and natural isotope scattering, and is a mean over directions unless one is named. Relaxation times were summed over a mesh of 29,791 wavevectors, except in the three lowest branches, which our own script summed over 6,000 distinct ones that crowd towards Γ. There the three- and four-phonon rates are interpolated, with the three-phonon ones near Γ calculated on meshes two and four times as fine. For longer waves than were calculated, both are taken to fall as the square of the frequency. What the full solution of the Boltzmann equation adds to the relaxation times' result was taken from a mesh of 9,261 wavevectors, and the tunnelling between branches was added."], "known_error": "This method missed our pass mark against measurements at 300 K. For 11 impurities that give few free carriers, r²SCAN's added thermal resistivity is typically off by a factor of 1.6, either way, where the mark was 1.5. The worst three are off by 2.5 to 3, and the conductivity itself typically by 22%. Of 21 pairs of their samples that differ clearly, 15 are in the right order. A twelfth impurity gave no result. It's much worse for dopants that give free carriers. For five in Si, 3C-SiC and GaN, the measured added resistivity is typically four times r²SCAN's, and can be far more, probably because the carriers' own scattering is left out. So these values aren't those of a crystal with that many free carriers. The change in the force constants is cut off beyond the nearest atoms, in every method alike. Against r²SCAN's own forces for a frozen sound wave, on ten dopants, that put the bonds' part of the scattering off by about 10% in the middle of the acoustic band, and by a typical factor of 1.5 (2.7 at worst) at the lowest frequencies tested, either way. Against published calculations of 12 defects, r²SCAN's added resistivity is within 40% for nine. For three shallow dopants it's about two to four times smaller than theirs, which we haven't explained."}, "results": {"r²SCAN": {"mean_conductivity_at_300_K_without_free_carriers_W_per_m_K": {"pure": 2250, "1e17 per cm³": 2230, "1e18 per cm³": 2080, "1e19 per cm³": 1460, "1e20 per cm³": 544, "1e21 per cm³": 165}, "defects_per_cm3_that_lower_it_by": {"a tenth": 1.4e+18, "half": 2.1e+19}, "with_1e20_defects_per_cm3": {"fall_at_300_K_percent": 76, "added_thermal_resistivity_at_300_K_m_K_per_kW": 1.4, "conductivity_at_300_K_with_part_of_the_scattering_W_per_m_K": {"the change of mass alone": 629, "the change of the bonds alone": 708}, "other_conductivities_W_per_m_K": {"at 200 K": {"pure": 4770, "with_defects": 878}, "at 400 K": {"pure": 1540, "with_defects": 479}, "at 600 K": {"pure": 964, "with_defects": 417}, "with boundaries that limit free paths to 20 nm, at 300 K": {"pure": 77.9, "with_defects": 62.6}, "with boundaries that limit free paths to 100 nm, at 300 K": {"pure": 314, "with_defects": 168}, "with boundaries that limit free paths to 1000 nm, at 300 K": {"pure": 1220, "with_defects": 317}}, "below_which_half_of_the_heat_is_carried_by_relaxation_times_at_300_K": {"frequency_THz": {"pure": 14}, "free_path_nm": {"pure": 500}}, "mean_scattering_rates_of_phonons_at_300_K_per_ns": {"4 THz": {"by_the_defects": 1.7, "by_their_mass_alone": 0.68, "by_their_bonds_alone": 0.41, "in_the_pure_crystal": 4.3}, "6 THz": {"by_the_defects": 50, "by_their_mass_alone": 5.0, "by_their_bonds_alone": 2.4, "in_the_pure_crystal": 8.7}, "8 THz": {"by_the_defects": 390, "by_their_mass_alone": 31, "by_their_bonds_alone": 9.6, "in_the_pure_crystal": 13}, "12 THz": {"by_the_defects": 63, "by_their_mass_alone": 370, "by_their_bonds_alone": 250, "in_the_pure_crystal": 19}, "16 THz": {"by_the_defects": 130, "by_their_mass_alone": 92, "by_their_bonds_alone": 150, "in_the_pure_crystal": 21}, "24 THz": {"by_the_defects": 110, "by_their_mass_alone": 74, "by_their_bonds_alone": 100, "in_the_pure_crystal": 40}}}, "lowest_resonance": {"frequency_THz": 7.2}, "the_guest's_neighbours": [{"to": "4 C", "distance_Å": 1.77, "stretching_constant_eV_per_Å2": 26.9}], "C's_neighbours_in_the_pure_crystal": [{"to": "4 C", "distance_Å": 1.54, "stretching_constant_eV_per_Å2": 13.8}], "principal_stiffnesses_against_moving_that_atom_alone_eV_per_Å2": {"Mn": [36.9, 36.9, 36.9], "C in the pure crystal": [46.2, 46.2, 46.2]}}, "HSE06": {"mean_conductivity_at_300_K_without_free_carriers_W_per_m_K": {"pure": 2510, "1e17 per cm³": 2480, "1e18 per cm³": 2320, "1e19 per cm³": 1620, "1e20 per cm³": 593, "1e21 per cm³": 175}, "defects_per_cm3_that_lower_it_by": {"a tenth": 1.4e+18, "half": 2.1e+19}, "with_1e20_defects_per_cm3": {"fall_at_300_K_percent": 76, "added_thermal_resistivity_at_300_K_m_K_per_kW": 1.3, "conductivity_at_300_K_with_part_of_the_scattering_W_per_m_K": {"the change of mass alone": 697, "the change of the bonds alone": 762}, "other_conductivities_W_per_m_K": {"at 200 K": {"pure": 5440, "with_defects": 942}, "at 400 K": {"pure": 1700, "with_defects": 522}, "at 600 K": {"pure": 1060, "with_defects": 457}, "with boundaries that limit free paths to 20 nm, at 300 K": {"pure": 79.3, "with_defects": 64.1}, "with boundaries that limit free paths to 100 nm, at 300 K": {"pure": 323, "with_defects": 174}, "with boundaries that limit free paths to 1000 nm, at 300 K": {"pure": 1300, "with_defects": 336}}, "below_which_half_of_the_heat_is_carried_by_relaxation_times_at_300_K": {"frequency_THz": {"pure": 14}, "free_path_nm": {"pure": 580}}, "mean_scattering_rates_of_phonons_at_300_K_per_ns": {"4 THz": {"by_the_defects": 2.0, "by_their_mass_alone": 0.64, "by_their_bonds_alone": 0.47, "in_the_pure_crystal": 3.3}, "6 THz": {"by_the_defects": 140, "by_their_mass_alone": 4.6, "by_their_bonds_alone": 2.8, "in_the_pure_crystal": 6.9}, "8 THz": {"by_the_defects": 140, "by_their_mass_alone": 27, "by_their_bonds_alone": 13, "in_the_pure_crystal": 11}, "12 THz": {"by_the_defects": 57, "by_their_mass_alone": 380, "by_their_bonds_alone": 340, "in_the_pure_crystal": 17}, "16 THz": {"by_the_defects": 130, "by_their_mass_alone": 97, "by_their_bonds_alone": 140, "in_the_pure_crystal": 19}, "24 THz": {"by_the_defects": 120, "by_their_mass_alone": 73, "by_their_bonds_alone": 110, "in_the_pure_crystal": 38}}}, "lowest_resonance": {"frequency_THz": 6.8}, "the_guest's_neighbours": [{"to": "4 C", "distance_Å": 1.76, "stretching_constant_eV_per_Å2": 27.8}], "C's_neighbours_in_the_pure_crystal": [{"to": "4 C", "distance_Å": 1.53, "stretching_constant_eV_per_Å2": 15.6}], "principal_stiffnesses_against_moving_that_atom_alone_eV_per_Å2": {"Mn": [35.5, 35.5, 35.5], "C in the pure crystal": [48.9, 48.9, 48.9]}}, "PBEsol": {"mean_conductivity_at_300_K_without_free_carriers_W_per_m_K": {"pure": 2220, "1e17 per cm³": 2200, "1e18 per cm³": 2050, "1e19 per cm³": 1440, "1e20 per cm³": 535, "1e21 per cm³": 158}, "defects_per_cm3_that_lower_it_by": {"a tenth": 1.4e+18, "half": 2.2e+19}, "with_1e20_defects_per_cm3": {"fall_at_300_K_percent": 76, "added_thermal_resistivity_at_300_K_m_K_per_kW": 1.4, "conductivity_at_300_K_with_part_of_the_scattering_W_per_m_K": {"the change of mass alone": 635, "the change of the bonds alone": 681}, "other_conductivities_W_per_m_K": {"at 200 K": {"pure": 4770, "with_defects": 852}, "at 400 K": {"pure": 1510, "with_defects": 472}, "at 600 K": {"pure": 934, "with_defects": 410}, "with boundaries that limit free paths to 20 nm, at 300 K": {"pure": 79.5, "with_defects": 63.7}, "with boundaries that limit free paths to 100 nm, at 300 K": {"pure": 319, "with_defects": 169}, "with boundaries that limit free paths to 1000 nm, at 300 K": {"pure": 1210, "with_defects": 317}}, "below_which_half_of_the_heat_is_carried_by_relaxation_times_at_300_K": {"frequency_THz": {"pure": 14}, "free_path_nm": {"pure": 490}}, "mean_scattering_rates_of_phonons_at_300_K_per_ns": {"4 THz": {"by_the_defects": 2.2, "by_their_mass_alone": 0.73, "by_their_bonds_alone": 0.54, "in_the_pure_crystal": 4.1}, "6 THz": {"by_the_defects": 160, "by_their_mass_alone": 5.4, "by_their_bonds_alone": 3.2, "in_the_pure_crystal": 8.2}, "8 THz": {"by_the_defects": 140, "by_their_mass_alone": 35, "by_their_bonds_alone": 14, "in_the_pure_crystal": 13}, "12 THz": {"by_the_defects": 65, "by_their_mass_alone": 330, "by_their_bonds_alone": 320, "in_the_pure_crystal": 19}, "16 THz": {"by_the_defects": 140, "by_their_mass_alone": 84, "by_their_bonds_alone": 160, "in_the_pure_crystal": 22}, "24 THz": {"by_the_defects": 110, "by_their_mass_alone": 76, "by_their_bonds_alone": 99, "in_the_pure_crystal": 42}}}, "lowest_resonance": {"frequency_THz": 6.8}, "the_guest's_neighbours": [{"to": "4 C", "distance_Å": 1.76, "stretching_constant_eV_per_Å2": 26.5}], "C's_neighbours_in_the_pure_crystal": [{"to": "4 C", "distance_Å": 1.54, "stretching_constant_eV_per_Å2": 14.2}], "principal_stiffnesses_against_moving_that_atom_alone_eV_per_Å2": {"Mn": [34.8, 34.8, 34.8], "C in the pure crystal": [45.1, 45.1, 45.1]}}}, "agreement": "At 300 K, 1e20 of these defects per cm³ lower the mean conductivity by 76% in r²SCAN, 76% in HSE06 and 76% in PBEsol. So the methods agree closely on the added resistivity, whose largest value is 1.10 times the smallest. Beside that of the C that it replaces, the guest's mean stiffness is 20% lower in r²SCAN, 27% lower in HSE06 and 23% lower in PBEsol. In every method the changes of mass and of the bonds scatter about equally. The lowest resonance is at 7.2 THz in r²SCAN, 6.8 THz in HSE06 and 6.8 THz in PBEsol.", "structure": {"host": {"cell_in_Å": {"r²SCAN": {"a": 3.561}, "HSE06": {"a": 3.543}, "PBEsol": {"a": 3.555}}, "sites_in_r²SCAN": [["C", "8a", 0.125, 0.125, 0.125]], "origin_choice": 2, "starting_structure": "a measured one from the Crystallography Open Database"}, "the_guest's_place_in_r²SCAN_as_fractions_of_the_cell": [0.126, 0.124, 0.124], "nearby_atoms_in_r²SCAN_in_Å_from_the_guest_with_x_along_a_and_y_in_the_plane_of_a_and_b": [["Mn", 0.0, 0.0, 0.0], ["C", 1.02, -1.02, 1.03], ["C", 1.02, 1.03, -1.02], ["C", -1.02, 1.02, 1.02], ["C", -1.03, -1.02, -1.02], ["C", -0.01, -1.81, -1.81], ["C", 1.81, 0.01, -1.81], ["C", 1.81, -1.81, 0.01], ["C", -1.82, -1.81, 0.0], ["C", 1.81, 1.82, 0.0], ["C", 0.0, 1.82, -1.81], ["C", -1.82, 0.0, -1.81], ["C", 0.0, -1.81, 1.82], ["C", 1.81, 0.0, 1.82], ["C", -0.01, 1.81, 1.81], ["C", -1.81, 0.01, 1.81], ["C", -1.81, 1.81, 0.01]]}, "notes": {"on all the methods": ["These values are for this defect alone, spread at random, with no clusters or precipitates. The higher concentrations may be far more than the crystal can dissolve.", "A charged defect comes with free carriers or with other defects that balance its charge, and their own scattering is left out, as is any heat that carriers conduct. For a shallow dopant, the free carriers can scatter more than the dopant does.", "Scattering by the defect's spin, or by its hopping between equivalent distortions, is left out.", "Spin–orbit coupling is left out.", "In r²SCAN, the added resistivity at 1e20 per cm³ changes by 1% without the finest mesh of wavevectors, by relaxation times, and by under 0.1% if the second neighbours' own force constants come from the strain alone.", "In the small supercell, one k-point leaves a force of up to 0.33 eV/Å in r²SCAN on the structure that was relaxed with several. So the defect feels its periodic images strongly there, and the other methods' differences from r²SCAN are less sure.", "The pure crystal's own force constants and scattering rates were calculated once beforehand, in 65 core-hours, which the runs below leave out.", "VASP prints its BRMIX warning once in a charged cell's first, rough run, since that starts from neutral atoms' density. That one is harmless."]}, "run_times": ["r²SCAN relaxation in VASP, 2 runs (64 to 216 atoms): 540 to 2,144 s each on 32 vCPUs (AMD EPYC, Intel Xeon).", "r²SCAN relaxation in VASP (64 atoms): 160 s on 16 vCPUs (AMD EPYC).", "r²SCAN force constants in VASP (64 atoms): 518 s on 16 vCPUs (AMD EPYC).", "the change in the force constants, and the supercell's stability, 4 runs: 1 to 2 s each on 4 vCPUs (AMD EPYC, Intel Xeon).", "r²SCAN force constants in VASP, 2 runs (216 atoms): 852 to 1,064 s each on 32 vCPUs (Intel Xeon).", "the change in the force constants, matched between the supercells, 3 runs: 1 to 2 s each on 4 vCPUs (Intel Xeon).", "the T-matrix, and the Boltzmann equation in phono3py, 3 runs: 260 to 314 s each on 16 vCPUs (AMD EPYC, Intel Xeon).", "the scattering's phase shifts, for any resonances, 3 runs: 68 to 89 s each on 16 vCPUs (AMD EPYC, Intel Xeon).", "HSE06 relaxation in VASP (64 atoms): 258 s on 16 vCPUs (AMD EPYC).", "HSE06 single point, with the orbitals' phases, in VASP (64 atoms): 438 s on 16 vCPUs (AMD EPYC).", "HSE06 force constants in VASP (64 atoms): 1,442 s on 16 vCPUs (AMD EPYC).", "PBEsol relaxation in VASP (64 atoms): 70 s on 16 vCPUs (AMD EPYC).", "PBEsol force constants in VASP (64 atoms): 253 s on 16 vCPUs (AMD EPYC)."]}